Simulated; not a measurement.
{"formula": "CsKCd2BiSb", "space_group": "P3m1", "property": "optical response and colour of a metal", "method": {"name": "r²SCAN+rVV10", "program": "dft", "known_error": "In our tests on 21 metals, its reflectance near 633 nm missed the measured one by 4 percentage points in the median, but by 19 to 28 in copper, TiN and AuAl₂, and in an earlier test by 38 in VN."}, "notes": ["The spectrum is that of independent particles, without local fields or spin–orbit coupling. The free electrons' damping isn't calculated, but taken as 0.1 eV. The transitions between bands are smeared by 0.1 eV, and their lifetimes, which would smooth peaks and dips, are left out.", "A reflectance is a flat surface's at normal incidence, and the colour is that of its mirror reflection in daylight. They and ε are means over polarisations. The film is free-standing and has that mean ε, and the sunlight is AM1.5G. The sphere is far smaller than the wavelength, and a value for a range is a mean over photon energy.", "The remaining notes are on the crystal's structure and ground state.", "The ground state's two gaps alone don't show whether spin–orbit coupling has inverted the bands."], "caution": "Some of these results are doubtful; see the notes after them.", "values": {"unscreened_plasma_energy_of_free_electrons_eV": null, "polarisation_of_plasmon_and_onset": "none, as they are those of the mean ε", "lowest_plasmon_eV": null, "interband_onset_eV": null, "reflectance_percent": {"450 nm": 43, "550 nm": 38, "633 nm": 36, "650 nm": 35}, "permittivity_at_633_nm": {"ε1": 13, "ε2": 7.5}, "interband_ε2": {"0.5 eV": 6.1, "0.75 eV": 7.6, "1 eV": 5.9, "1.25 eV": 4.8, "1.5 eV": 4.2, "2 eV": 8.0, "3 eV": 13, "5 eV": 3.5}, "colour_CIELAB": {"L*": 68, "a*": -1, "b*": -6, "C*": 6}, "sunlight_absorbed_by_an_opaque_piece_percent": 65, "daylight_through_a_10_nm_film_percent": 36, "width_of_hyperbolic_range_eV": 0.0, "absorption_of_a_small_sphere_in_water_um2_per_um3": {"400 to 700 nm": 9.8, "700 to 1350 nm": 2.7}, "mean_interband_ε2_from_800_to_2500_nm": 5.7}, "structure": {"cell": {"a": 4.899, "c": 10.833}, "sites": [["Cs", "1a", 0, 0, 0], ["K", "1a", 0, 0, 0.4946], ["Cd", "1b", "1/3", "2/3", 0.2743], ["Cd", "1c", "2/3", "1/3", 0.7122], ["Bi", "1b", "1/3", "2/3", 0.7346], ["Sb", "1c", "2/3", "1/3", 0.2664]], "relaxed_in": "r²SCAN+rVV10", "starting_structure": "a calculated one from the Open Quantum Materials Database"}, "ground_state": {"method": "r²SCAN+rVV10", "program": "dft", "energy_above_hull_meV_per_atom": 33, "magnetic_order": "none"}, "notes_on_the_results": {"notes": ["In this method it is a semimetal, whose few free carriers depend on how the Fermi level is smeared. Their plasma energy comes out about 0.5 eV (0.6 across c and 0.0 along c), which is too rough to count as a value, and the plasmon gets none either.", "Up to 8 eV, the mean ε₂ of the transitions between bands has local peaks of 16 at 2.8 eV and 5.6 at 5.6 eV. It is already over 1 at 0.3 eV, the lowest energy that is looked at, so no onset is given.", "At 633 nm, by axis, ε is 15 + 10i across c and 9.7 + 2.0i along c. Depending on the polarisation, it reflects 40% across c and 27% along c, a contrast of 13 points.", "The absorption of a small sphere of it in water has no strong, clear peak between 0.5 and 5 eV, but rises to 89 μm² per μm³ by 5 eV. The sphere's plasmon needs ε₁ near −3.5 and a small ε₂.", "From 2.91 eV to 5.89 eV, ε₁ is negative for one polarisation and positive for another, and that is the widest of several such stretches. But to count as hyperbolic it has to be larger in size than ε₂ in both, and no such range is 0.05 eV wide. Within that stretch it comes nearest at 4.28 eV, where ε is −3.3 + 5.2i across c and 4.4 + 2.9i along c.", "The remaining notes are on the crystal's structure and ground state.", "The ground state's bands, in r²SCAN+rVV10, touch or overlap only slightly, and that functional can close a real gap."]}, "run_times": {"this_property": ["r²SCAN+rVV10 single point with independent-particle optics (6 atoms, 300 k-points, 105 bands, k·p interpolation between the k-points): 95 s on 4 vCPUs (Intel Xeon)."]}}